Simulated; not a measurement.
{"formula": "KOH", "space_group": "P2_1/c", "property": "relaxed structure and ground state", "method": {"name": "r²SCAN", "program": "ABINIT 10.8.3", "in_general": "The crystal is relaxed with density functional theory in ABINIT, a plane-wave PAW code, using r²SCAN, a meta-GGA functional, with spin. DFT starts from a learned potential's guess (PET-MAD or PET-OMat) where that lies near the starting structure, and from the starting structure too where the guess goes far. A few collinear magnetic orders are tried wherever a moment survives, and the relaxation keeps the starting symmetry unless such an order lowers it. All this is at 0 K, for perfectly ordered crystals, without zero-point energy, spin–orbit coupling, a Hubbard U or long-range dispersion forces. ABINIT's PAW files are the JTH set, which was made with PBE.", "caveats": ["With this program's PAW files, the formation energies of some oxides, nitrides and fluorides lay 0.04 to 0.07 eV per atom from another program's in tests.", "When hot, KOH is cubic, with its OH ions oriented at random. This is an ordered monoclinic form."]}, "values": {"volume_Å3_per_atom": 13.64, "density_g_per_cm3": 2.28, "formation_energy_eV_per_atom": -1.431, "band_gap_eV": 4.54, "least_direct_gap_eV": 4.56, "magnetic_order": "none"}, "structure": {"cell": {"a": 5.612, "b": 3.974, "c": 7.856, "beta": 110.87}, "sites": [["K", "4e", 0.2205, 0.2486, 0.4308], ["O", "4e", 0.2895, 0.7306, 0.1996], ["H", "4e", 0.4324, 0.6123, 0.7331]], "relaxed_in": "r²SCAN", "starting_structure": "a measured one, of the deuterated compound, from the Crystallography Open Database", "before_relaxation": {"space_group": "P2_1/c", "cell": {"a": 5.903, "b": 3.942, "c": 7.922, "beta": 113.95}, "sites": [["K", "4e", 0.205, 0.243, 0.441], ["O", "4e", 0.266, 0.736, 0.211], ["H", "4e", 0.431, 0.639, 0.737]]}}, "measured": ["Measured at an unlisted temperature: a = 5.903 Å, b = 3.942 Å, c = 7.922 Å and β = 113.95° (Mach et al., Zeitschrift für anorganische und allgemeine Chemie 553, 187, 1987; COD 1538672). That crystal had deuterium in place of hydrogen. The relaxed volume is 2.8% smaller. In the measured cell, the relaxed fractional coordinates put every atom within 0.20 Å of its measured place."], "notes_on_the_results": {"notes": ["Relaxed KOH: space group P2_1/c, 12 atoms in the primitive cell, 13.64 Å³ per atom, 2.28 g/cm³", "Neighbours: K has 7 O at 2.68 to 3.26 Å. O has 1 H at 0.98 Å and 7 K at 2.68 to 3.26 Å. H has 1 O at 0.98 Å, and faces 1 O at 2.00 Å (O–H···O 177°). The shortest K–K distance is 3.53 Å.", "The strongest bonds, judged by their lengths, form a three-dimensional network, which would be layers without the K–O bonds of 3.21 Å or more.", "DFT ends in this structure both from the starting structure and from a learned potential's guess.", "Formation energy: −1.431 eV per atom, from bcc K (space group Im-3m), O₂ molecules and H₂ molecules.", "Magnetism: no moments survive from a start with parallel spins.", "Band gap (r²SCAN): 4.54 eV, indirect, from the zone-boundary point k = (0.5, 0, 0) to Γ. The least direct gap is 4.56 eV, at Γ. Here k is in the reciprocal axes of the conventional cell."]}, "run_times": {"this_calculation": ["ABINIT, r²SCAN single point, 3 runs (12 atoms): from 79 s (36 k-points, spin-polarised, light settings) to 98 s (120 k-points) on 16 vCPUs (AMD EPYC), summing to 4.4 min.", "The learned potential PET-OMat, finite-difference Hessian to precondition DFT's relaxation, 3 runs (12 atoms): 10 to 12 s each on 4 vCPUs (Intel Xeon), summing to 32 s.", "ABINIT, r²SCAN relaxation, 3 runs (12 atoms): from 5.8 min (36 k-points, 5 steps) to 7.9 min (24 k-points, 9 steps) on 16 vCPUs (AMD EPYC), summing to 20 min.", "ABINIT, r²SCAN single point with band energies (12 atoms, 60 k-points, bands at 156 k-points): 2.3 min on 16 vCPUs (AMD EPYC).", "Together these used 7.0 vCPU-hours."]}}